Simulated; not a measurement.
{"material": "amorphous SiO₂/largely crystalline HfO₂ with an oxide layer of Ce, at 10.9×10¹⁴ cations/cm²", "family": "thinner and thicker dipole layers between amorphous silica and largely crystalline hafnia", "design": {"dopant": "Ce", "codopant": null, "share": 50, "cations": 12}, "added_cations_1e14_per_cm2": {"Ce": 10.88}, "method": "Learned potentials made this structure. NEP89 quenched the two films, and PET-MAD relaxed them, and then, with every mass set to 25 u, melted the middle of the stack at 5000 K, held it at 3200 K for 4.5 ps, cooled it to 1400 K in 9 ps and then to 100 K, and relaxed it. r²SCAN at 500 eV (PAW, Γ point, dipole correction) then relaxed it for up to 12 steps, towards 0.12 eV/Å. Atoms tagged 0 stayed where the potentials put them, and those tagged 2 moved as one body. The undoped stacks' and crystalline oxides' values were calculated beforehand in the DFT code, with the same PAW files. A threshold shift is the vacuum step of a blank, which is the same stack with a layer of HfO₂, less this stack's. The blank's layer has as many cations as this one. What HSE06 adds to the blank is taken from a blank with eight. No cell was tested for whether bonds still join the silica to the hafnia.", "check_against_measurements": "At this dose the method failed its check. With La, Al and Y, mean shifts from the blank were 0.37 V off, where predicting no shift gives 0.29, though the three came out in the measured order. From the stack with no layer, which wasn't the check's zero, they were 0.20 V off. The measured values were interpolated or scaled from other doses, and the other elements and quantities are unchecked at this one. No measured shift was compared for Ce.", "limits": "There is no silicon channel, gate metal or fixed charge, and the layer was put at the interface by hand. The potentials have no explicit long-range electrostatics. PET-MAD's energies favour large dipoles more than r²SCAN's do, so it probably exaggerates differences between layers. The slab's free faces can set its gap. The melt's height is fixed by an assumed volume for each oxide, which the added thickness mostly repeats.", "note": "This is one small glass. Its step scatters from glass to glass by 0.6 to 1.2 V, depending on the layer, so only the mean of many is a prediction. A state's shares are as the DFT code divides it among the atoms, and another division would give other shares.", "zero_of_the_shifts": "The blank only adds HfO₂ to HfO₂, which should shift nothing, yet its vacuum step lies 0.41 ± 0.05 V from that of the stack with no layer, for an unknown cause. So the zero of these shifts is unsure by about that much, and those from the blank were mostly more negative than the measured ones.", "threshold_shift_of_all_cells_V": {"mean": -0.742, "standard_error": 0.063, "cells": 125, "mean_from_the_stack_with_no_layer": -0.341}, "r2SCAN": {"vacuum_step_hafnia_less_silica_eV": -0.166, "slab_gap_eV": 1.356, "highest_filled_state_shares": {"O": 0.94, "Si": 0.0, "Hf": 0.04, "Ce": 0.02}, "lowest_empty_state_shares": {"O": 0.04, "Si": 0.0, "Hf": 0.0, "Ce": 0.96}, "threshold_shift_V": -1.628, "largest_force_left_eV_per_angstrom": 0.367, "dopants": {"Ce": {"effective_coordination_number": 5.09, "oxygen_bond_angstrom": 2.233, "share_of_its_oxygens_on_Si": 0.35, "share_of_its_oxygens_on_Hf": 0.4}}, "Si_O_Si_bridges": 40, "oxygens_on_one_Si": 16, "O_O_bonds": 0}, "structure_from_the_learned_potentials": {"cell_angstrom": [10.5, 10.5, 32.0], "elements": "O O O O O O O O O O Si O O Si O Si O Si Si Si O O Si O Si Si O O O O O O O O O Si Si Si Si O O O O Si Si Si Si O O O O O O Si O Si Si Si O Si Si O O O Si O O O O O O O O O Hf O O Hf O O O O Hf Hf O Hf Hf O O O O O O O Hf Hf Hf O O O Hf O O O O Hf O O O O O Hf Hf O O O O Hf O O O Hf Hf O O Hf Hf O O O Hf O Hf O O Hf Hf O Hf O Hf O O O Ce O O Ce O O O Ce O O O Ce Ce O O Ce Ce Ce Ce O O Ce O O O O O O Ce O O O O O Ce O", "tags": "111111010110011001101100110001111110100000001100101011010100010101000000212212122222111121121111122112211112221212222211212122112222211111212211111111111111111111111111111111111111", "positions_angstrom": [[2.905, 2.782, 22.605], [1.07, 5.008, 18.01], [9.364, 9.718, 11.215], [1.275, 0.4, 10.241], [1.943, 6.32, 12.086], [7.714, 8.415, 12.96], [4.453, 9.65, 7.205], [2.944, 1.79, 11.412], [8.537, 1.467, 6.756], [8.391, 7.24, 10.742], [3.338, 0.217, 17.829], [7.376, 3.233, 5.444], [0.946, 4.693, 7.445], [3.648, 2.558, 12.7], [5.814, 0.293, 11.139], [6.876, 3.673, 9.367], [5.668, 2.308, 6.968], [6.34, 1.129, 12.559], [1.473, 1.989, 10.673], [7.638, 4.477, 6.484], [7.572, 4.671, 10.434], [6.986, 2.113, 9.774], [7.037, 1.801, 6.229], [3.736, 7.984, 9.264], [0.396, 6.085, 12.562], [10.286, 10.227, 9.987], [4.227, 7.091, 6.857], [0.634, 2.072, 7.037], [2.06, 8.692, 7.339], [9.923, 5.233, 11.503], [0.015, 1.794, 14.549], [4.09, 5.738, 10.734], [3.026, 1.824, 14.003], [1.532, 9.534, 12.375], [0.336, 2.448, 11.66], [10.15, 5.696, 7.469], [8.135, 3.62, 16.005], [1.544, 3.213, 7.775], [5.978, 0.838, 9.616], [6.539, 0.26, 5.852], [0.088, 8.867, 9.171], [5.784, 6.479, 8.834], [7.687, 3.846, 7.983], [4.573, 2.698, 8.094], [8.898, 8.279, 11.915], [4.833, 7.011, 10.074], [0.469, 8.68, 7.589], [9.09, 5.178, 6.344], [5.22, 8.051, 11.235], [5.279, 3.87, 9.009], [5.64, 7.614, 15.744], [10.352, 9.984, 6.813], [2.545, 9.438, 18.404], [3.229, 2.107, 15.624], [9.738, 0.863, 8.944], [3.449, 5.657, 12.248], [5.798, 6.813, 7.227], [8.826, 5.73, 10.404], [4.536, 1.378, 9.05], [9.944, 0.983, 7.343], [3.575, 8.362, 7.675], [10.19, 7.556, 12.631], [6.461, 5.6, 6.398], [6.1, 0.138, 13.811], [6.073, 9.755, 7.068], [5.237, 2.356, 12.578], [9.519, 5.755, 8.962], [6.605, 8.215, 6.916], [3.15, 3.108, 7.434], [6.627, 10.364, 8.484], [1.504, 2.949, 9.362], [10.481, 7.232, 7.072], [4.709, 1.546, 24.739], [4.896, 10.3, 17.567], [1.206, 8.267, 26.129], [1.204, 9.521, 24.546], [3.126, 1.484, 18.798], [6.455, 5.683, 25.028], [4.32, 4.274, 18.289], [1.209, 6.796, 24.741], [6.455, 4.308, 26.499], [8.202, 9.523, 24.546], [9.956, 5.684, 25.029], [4.708, 3.016, 26.13], [1.115, 0.705, 20.936], [1.292, 4.146, 22.302], [9.925, 1.739, 20.235], [4.262, 10.268, 20.62], [8.206, 6.799, 24.738], [7.761, 9.074, 18.733], [8.33, 0.617, 20.766], [1.209, 4.27, 24.549], [6.41, 0.321, 22.968], [4.274, 7.805, 21.75], [4.831, 9.544, 22.447], [1.033, 9.81, 22.391], [3.066, 1.578, 20.871], [2.958, 1.868, 26.556], [2.956, 4.309, 26.507], [4.397, 6.385, 13.298], [8.353, 4.457, 22.242], [9.951, 1.869, 26.556], [2.958, 7.12, 26.556], [4.52, 5.174, 20.734], [9.938, 0.458, 22.977], [3.261, 8.284, 19.882], [1.868, 3.208, 20.392], [6.456, 9.56, 26.504], [8.206, 1.551, 24.73], [4.706, 6.798, 24.737], [4.844, 2.634, 20.855], [9.954, 0.433, 25.029], [4.502, 4.106, 22.415], [6.455, 7.117, 26.555], [9.956, 7.119, 26.555], [4.712, 9.522, 24.544], [4.703, 4.271, 24.548], [2.956, 0.434, 25.029], [9.73, 3.141, 18.847], [10.134, 5.536, 22.891], [1.205, 1.546, 24.746], [6.002, 3.555, 19.256], [4.708, 8.267, 26.128], [10.109, 0.552, 18.487], [2.956, 9.56, 26.497], [8.206, 3.017, 26.125], [2.597, 4.77, 19.259], [9.956, 3.15, 21.843], [8.206, 4.275, 24.543], [6.461, 1.866, 26.553], [8.205, 8.268, 26.13], [9.954, 4.311, 26.5], [6.458, 0.431, 25.028], [3.053, 6.677, 18.806], [1.588, 8.329, 21.152], [10.378, 6.978, 21.156], [8.218, 9.958, 22.395], [6.523, 1.753, 18.535], [1.206, 3.019, 26.133], [9.732, 4.011, 16.296], [2.957, 5.681, 25.033], [9.951, 9.56, 26.501], [7.396, 3.63, 20.729], [6.403, 5.225, 22.827], [4.997, 6.346, 17.342], [9.75, 8.576, 22.231], [3.348, 5.799, 16.142], [9.273, 5.275, 18.333], [1.298, 5.569, 20.823], [8.248, 1.989, 16.204], [7.865, 3.9, 14.445], [3.269, 9.603, 11.457], [2.705, 0.633, 16.311], [7.794, 9.729, 16.153], [8.491, 6.068, 21.033], [9.487, 8.862, 17.518], [6.165, 6.724, 20.809], [6.72, 8.826, 21.519], [4.804, 2.192, 15.892], [1.614, 9.529, 14.574], [9.454, 2.976, 13.261], [1.342, 5.485, 15.894], [6.447, 0.663, 16.054], [5.217, 8.013, 19.227], [0.365, 5.106, 13.837], [6.374, 10.326, 19.442], [0.115, 10.05, 16.074], [7.826, 1.706, 12.486], [9.998, 7.363, 19.269], [7.249, 4.292, 17.164], [1.49, 7.685, 15.17], [6.577, 5.679, 19.004], [0.043, 1.797, 16.765], [9.599, 6.67, 16.823], [2.092, 3.136, 16.116], [2.952, 5.315, 22.955], [3.787, 9.295, 13.424], [3.224, 4.099, 12.638], [5.705, 8.105, 13.715], [2.977, 0.034, 22.831]]}, "structure_after_r2SCAN": {"cell_angstrom": [10.5, 10.5, 32.0], "elements": "O O O O O O O O O O Si O O Si O Si O Si Si Si O O Si O Si Si O O O O O O O O O Si Si Si Si O O O O Si Si Si Si O O O O O O Si O Si Si Si O Si Si O O O Si O O O O O O O O O Hf O O Hf O O O O Hf Hf O Hf Hf O O O O O O O Hf Hf Hf O O O Hf O O O O Hf O O O O O Hf Hf O O O O Hf O O O Hf Hf O O Hf Hf O O O Hf O Hf O O Hf Hf O Hf O Hf O O O Ce O O Ce O O O Ce O O O Ce Ce O O Ce Ce Ce Ce O O Ce O O O O O O Ce O O O O O Ce O", "tags": "111111010110011001101100110001111110100000001100101011010100010101000000212212122222111121121111122112211112221212222211212122112222211111212211111111111111111111111111111111111111", "positions_angstrom": [[3.07, 3.053, 22.534], [1.03, 5.256, 17.927], [9.348, 9.744, 11.19], [1.296, 0.382, 10.207], [1.922, 6.413, 11.882], [7.728, 8.54, 12.963], [4.453, 9.65, 7.205], [2.888, 1.831, 11.432], [8.537, 1.467, 6.756], [8.359, 7.249, 10.751], [3.394, 0.419, 17.788], [7.376, 3.233, 5.444], [0.946, 4.693, 7.445], [3.558, 2.64, 12.708], [5.78, 0.333, 11.166], [6.876, 3.673, 9.367], [5.668, 2.308, 6.968], [6.264, 1.173, 12.602], [1.443, 1.977, 10.651], [7.638, 4.477, 6.484], [7.572, 4.673, 10.434], [6.99, 2.109, 9.759], [7.037, 1.801, 6.229], [3.736, 7.984, 9.264], [0.415, 6.14, 12.472], [10.288, 10.23, 9.978], [4.227, 7.091, 6.857], [0.634, 2.072, 7.037], [2.06, 8.692, 7.339], [9.933, 5.244, 11.473], [0.011, 1.932, 14.52], [4.152, 5.765, 10.74], [2.866, 1.984, 14.019], [1.478, 9.621, 12.414], [0.241, 2.389, 11.572], [10.15, 5.696, 7.469], [8.107, 4.339, 15.514], [1.544, 3.213, 7.775], [5.978, 0.838, 9.616], [6.539, 0.26, 5.852], [0.088, 8.867, 9.171], [5.784, 6.479, 8.834], [7.687, 3.846, 7.983], [4.573, 2.698, 8.094], [8.878, 8.312, 11.901], [4.86, 7.046, 10.072], [0.469, 8.68, 7.589], [9.09, 5.178, 6.344], [5.252, 8.101, 11.214], [5.279, 3.87, 9.009], [5.743, 7.708, 15.656], [10.352, 9.984, 6.813], [2.674, 9.602, 18.362], [3.037, 2.344, 15.63], [9.738, 0.863, 8.944], [3.408, 5.746, 12.199], [5.798, 6.813, 7.227], [8.814, 5.745, 10.399], [4.536, 1.378, 9.05], [9.944, 0.983, 7.343], [3.575, 8.362, 7.675], [10.177, 7.585, 12.587], [6.461, 5.6, 6.398], [6.109, 0.266, 13.927], [6.073, 9.755, 7.068], [5.139, 2.38, 12.628], [9.519, 5.755, 8.962], [6.605, 8.215, 6.916], [3.15, 3.108, 7.434], [6.627, 10.364, 8.484], [1.504, 2.949, 9.362], [10.481, 7.232, 7.072], [4.947, 1.845, 24.627], [4.943, 10.561, 17.376], [1.445, 8.566, 26.017], [1.442, 9.82, 24.434], [3.284, 1.669, 18.779], [6.694, 5.982, 24.916], [4.435, 4.398, 18.313], [1.447, 7.094, 24.629], [6.693, 4.607, 26.387], [8.441, 9.822, 24.434], [10.195, 5.983, 24.917], [4.947, 3.314, 26.018], [1.284, 0.911, 20.842], [1.518, 4.372, 22.221], [10.102, 2.021, 20.152], [4.541, 10.463, 20.47], [8.444, 7.097, 24.627], [8.058, 8.728, 19.046], [8.558, 0.786, 20.55], [1.448, 4.569, 24.437], [6.654, 0.603, 22.846], [4.553, 8.026, 21.611], [5.101, 9.79, 22.305], [1.242, 10.039, 22.297], [3.23, 1.744, 20.835], [3.197, 2.167, 26.444], [3.194, 4.608, 26.395], [4.223, 6.551, 13.302], [8.577, 4.689, 22.184], [10.19, 2.168, 26.444], [3.197, 7.418, 26.445], [4.952, 5.349, 20.675], [10.146, 0.714, 22.86], [3.498, 8.442, 19.814], [2.01, 3.386, 20.295], [6.694, 9.858, 26.392], [8.445, 1.85, 24.618], [4.945, 7.097, 24.625], [5.004, 2.79, 20.943], [10.192, 0.732, 24.918], [4.713, 4.369, 22.376], [6.694, 7.416, 26.444], [10.195, 7.418, 26.443], [4.951, 9.821, 24.432], [4.942, 4.57, 24.436], [3.194, 0.732, 24.917], [9.66, 3.369, 18.71], [10.362, 5.82, 22.783], [1.444, 1.845, 24.634], [6.054, 3.694, 19.457], [4.946, 8.566, 26.016], [10.413, 0.882, 18.415], [3.195, 9.859, 26.386], [8.445, 3.316, 26.013], [2.589, 4.952, 19.08], [10.18, 3.399, 21.767], [8.445, 4.574, 24.431], [6.699, 2.165, 26.441], [8.444, 8.567, 26.018], [10.193, 4.61, 26.388], [6.697, 0.73, 24.916], [3.283, 6.804, 18.787], [1.853, 8.521, 21.121], [10.656, 7.193, 21.098], [8.434, 10.23, 22.262], [6.521, 2.088, 18.358], [1.445, 3.318, 26.021], [9.624, 4.509, 16.176], [3.196, 5.98, 24.921], [10.19, 9.859, 26.389], [7.56, 3.714, 20.834], [6.681, 5.577, 22.742], [5.192, 6.251, 17.206], [9.965, 8.823, 22.08], [3.36, 5.849, 16.173], [9.199, 5.617, 18.275], [1.556, 5.768, 20.728], [8.083, 2.665, 15.594], [8.125, 4.638, 13.928], [3.206, 9.593, 11.47], [2.656, 0.85, 16.323], [7.767, 10.535, 17.105], [8.788, 6.195, 20.804], [9.745, 9.124, 17.745], [6.482, 6.963, 20.673], [6.942, 9.026, 21.5], [4.594, 2.624, 15.864], [1.514, 9.848, 14.615], [9.383, 3.043, 13.138], [1.327, 5.786, 15.822], [6.347, 1.336, 16.118], [5.454, 8.198, 19.054], [0.548, 5.212, 13.769], [6.651, 10.284, 19.074], [-0.026, 10.257, 15.999], [7.723, 1.811, 12.478], [10.438, 7.537, 19.18], [7.005, 5.047, 16.421], [1.514, 7.955, 15.206], [6.89, 5.63, 18.905], [-0.224, 2.144, 16.671], [9.492, 7.116, 16.849], [1.873, 3.326, 16.14], [3.19, 5.594, 22.83], [3.798, 9.513, 13.344], [3.181, 4.189, 12.594], [5.694, 8.214, 13.696], [3.209, 0.309, 22.667]]}, "run_times": ["melt and quench of 2 cells with the learned potential PET-MAD, 64 runs (180 atoms): 2,544 to 5,465 s each on 4 vCPUs (AMD EPYC, Intel Xeon).", "r²SCAN relaxation, 127 runs (180 atoms): 558 to 12,392 s each on 16 vCPUs (AMD EPYC, Intel Xeon).", "HSE06 single point, 4 runs (180 atoms): 775 to 987 s each on 16 vCPUs (AMD EPYC, Intel Xeon)."]}